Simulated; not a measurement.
{"formula": "Ag2Cr3NbS8", "space_group": "P222_1", "property": "orbital make-up of the electronic states", "method": {"name": "r²SCAN, with Löwdin's projections of the states", "program": "our DFT code", "known_error": "In our tests on 61 crystals, our DFT code and VASP agreed within 0.05 eV on a centre and 1 point on a share nine times in ten, but another choice of orbitals often changes a share by 10 to 60% of itself, and typically moves a centre by 0.1 eV, or by 0.3 for an early metal's d and 0.7 for a metal's p."}, "notes": ["Our DFT code projects the states on free atoms' orbitals, made orthogonal by Löwdin's method, and our own script averages over energy, so counts and shares are approximate.", "A shell's centre is the mean energy of the middle 80% of its filled states, over all its element's atoms, and its marks are the means around their 10% and 90% points. Its count includes its share of the bonds, so a formally empty shell has one too.", "The shares of the highest filled and the lowest empty state are means over any states that are degenerate with them. Those within 0.3 eV can differ, since a flatter band nearby can outweigh that state.", "The rest of the states lies in shells that aren't named, such as most elements' outer s, or in no orbital, as between the atoms. Most metals' empty p shells aren't projected on, so their neighbours' counts and shares take in part of that weight.", "The remaining notes are on the crystal's structure and ground state.", "r²SCAN can choose the wrong magnetic order, or give one to a crystal that really has none."], "caution": "The crystal's structure or ground state is in some doubt; see the notes after the results.", "values": {"filled_shells": {"Ag 4d": {"electrons_per_atom": 9.7, "centre_eV": -3.74, "lower_mark_eV": -5.2, "upper_mark_eV": -1.7}, "Cr 3d": {"electrons_per_atom": 4.7, "centre_eV": -2.41, "lower_mark_eV": -5.5, "upper_mark_eV": -1.0}, "Nb 4d": {"electrons_per_atom": 3.7, "centre_eV": null, "lower_mark_eV": null, "upper_mark_eV": -1.4}, "S 3p": {"electrons_per_atom": 4.7, "centre_eV": -3.42, "lower_mark_eV": -5.5, "upper_mark_eV": -1.1}}, "shares_within_0.3_eV_of_the_valence_band_top_percent": {"S 3p": 70, "Ag 4d": 15, "Cr 3d": 8, "Nb 4d": 4, "the rest": 3}, "shares_within_0.3_eV_of_the_conduction_band_bottom_percent": {"Nb 4d": 61, "S 3p": 16, "Cr 3d": 14, "Ag 4d": 2, "the rest": 8}, "shares_of_the_highest_filled_state_percent": {"S 3p": 81, "Ag 4d": 16, "Cr 3d": 1, "the rest": 2}, "shares_of_the_lowest_empty_state_percent": {"Nb 4d": 60, "Cr 3d": 20, "S 3p": 10, "Ag 4d": 1, "the rest": 8}}, "structure": {"cell": {"a": 7.217, "b": 7.299, "c": 10.254}, "sites": [["Ag", "4e", 0.2332, 0.2407, 0.3776], ["Cr", "2a", 0.2544, 0, 0], ["Cr", "2b", 0.2567, 0.5, 0], ["Cr", "2c", 0, 0.7513, 0.25], ["Nb", "2d", 0.5, 0.7299, 0.25], ["S", "4e", 0.0391, 0.2514, 0.9837], ["S", "4e", 0.2441, 0.4833, 0.7622], ["S", "4e", 0.25, 0.0282, 0.7636], ["S", "4e", 0.4816, 0.2491, 0.989]], "relaxed_in": "r²SCAN", "starting_structure": "a calculated one from the Materials Project"}, "ground_state": {"method": "r²SCAN", "program": "our DFT code", "energy_above_hull_meV_per_atom": 10, "magnetic_order": "antiferromagnetic"}, "notes_on_the_results": {"notes": ["Part of Nb 4d lies far down, among the s bands, which pull its lower mark down to −10.3 eV, and can pull its centre too, which comes out at −4.18 eV, so neither is given as a value.", "Energies are from the valence-band top, and states are counted down to −12 eV, or −17 for Cr 3d, Nb 4d and S 3p. A shell may have gaps between its marks, so its centre is a mean and needn't be a level. Weight in a distant band can pull a mark far out, and the centre too.", "The remaining notes are on the crystal's structure and ground state.", "Calculated moments can open a gap as narrow as this crystal's in one that is really a metal, as r²SCAN's do in TaSe₂, though a real gap may also be wider."]}, "run_times": {"this_property": ["Our DFT code, r²SCAN single point with density of states (56 atoms, 36 k-points, 192-point k-mesh for the density of states, spin-polarised): 12 min on 16 vCPUs (AMD EPYC)."]}}